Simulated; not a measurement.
{"formula": "VTeSe", "space_group": "C2/m", "property": "altermagnetism and spin splitting", "method": {"name": "r²SCAN+rVV10", "program": "dft", "known_error": "Its classing of a given order agreed with a second analysis for all 137 antiferromagnets in our tests, so it is as sure as the calculated order and structure."}, "notes": ["The values leave out spin–orbit coupling.", "The remaining notes are on the crystal's structure and ground state.", "Without a U, r²SCAN+rVV10 can turn an insulating sulfide or selenide with moments into a metal, as r²SCAN did GaV₄S₈ in our tests, though most such metals had no gap in HSE06 either.", "r²SCAN+rVV10 can give a metal moments that are too large, or that the real one lacks, and can choose the wrong order."], "caution": "The crystal's structure or ground state is in some doubt; see the notes after the results.", "structure": {"cell": {"a": 6.003, "b": 3.641, "c": 13.016, "beta": 90.56}, "sites": [["V", "4i", 0.0012, 0, 0.2216], ["Te", "4i", 0.333, 0, 0.6392], ["Se", "4i", 0.3332, 0, 0.1142]], "relaxed_in": "r²SCAN+rVV10", "starting_structure": "a calculated one from the Open Quantum Materials Database"}, "values": {"is_altermagnet": false, "largest_spin_moment_within_a_sphere_μB": 1.39}, "ground_state": {"method": "r²SCAN+rVV10", "program": "dft", "energy_above_hull_meV_per_atom": 99, "magnetic_order": "antiferromagnetic", "kind_of_order_is_decided_in_this_method": false}, "notes_on_the_results": {"notes": ["In the calculated order, spins are parallel out to 7.02 Å, and opposed in all of the V–V pairs at 7.25 Å and in none at 7.28 Å. The real crystal's pattern can be another.", "It isn't an altermagnet, since a translation takes one spin's atoms to the other's, which makes the two spins' bands the same at every k-point. None of the orders that were searched is one.", "The remaining notes are on the crystal's structure and ground state.", "The crystal's relaxation began in space group R-3m with 6 atoms in the primitive cell, and didn't keep that symmetry.", "Another structure of this formula, one from Alexandria in space group C2/m too but with its atoms arranged differently, lies 22 meV per atom below the crystal.", "The magnetic order is undecided, since the lowest states are too close to rank with confidence."]}}